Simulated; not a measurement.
{"film": "amorphous In–Ga–Zn oxide (In:Ga:Zn = 1:3:6)", "defect": "an oxygen vacancy", "method": "Plane-wave PAW DFT in VASP 6.6.1, with the potentials In_d, Ga_d_GW, Zn, O and H, at 450 eV, in a periodic amorphous cell of about 72 metal atoms, made self-consistent at the one k-point (¼, ¼, ¼). Each run begins with a rough one in PBEsol, which in a charged cell gives a BRMIX warning, as it starts from neutral atoms. Every run is a single point at a structure that r²SCAN relaxed in our DFT code, in a cell that a learned potential had quenched. A defect's structure is a minimum from a search about one site. It needn't be the lowest there, nor its charge the stable one. The cell has one defect for about 100 O, and a uniform background cancels any charge. Its O are matched to the perfect film's by the least movement, which also names any vacant site, and a distance from the defect is from the nearest of that site and its H. r²SCAN and LAK are meta-GGAs, and HSE06 is a screened hybrid. A hyperfine coupling, as ESR or ENDOR sees it, is between the cell's one unpaired electron and a nucleus, with the atoms at rest, scalar relativity and no spin–orbit coupling. It has an isotropic (Fermi contact) part and a dipolar one, and its principal values include both. The core's polarisation is included for O, and left out for the metals. The nuclear g-factors are 5.586 for ¹H, −0.758 for ¹⁷O, 1.231 for ¹¹⁵In, 1.344 for ⁶⁹Ga and 0.350 for ⁶⁷Zn, from PySCF's table. An atom's spin is that within its own sphere, so the atoms' spins add up to less than one, and H's small sphere holds only about 37% of a neutral H atom's. The spread is the share of the atoms over which the spin lies, by the participation ratio of their spins' sizes. The pattern's standard deviation is that in field of all the ESR lines together, resolved splittings included, from the couplings of all the cell's In, Ga and H, taken as those isotopes, over all directions, at a g of 2 and in a much greater field. It isn't one line's width, and where one nucleus gives most of it, ESR may see separate lines. In, Ga and Zn count as bonded to O within 2.65, 2.35 and 2.5 Å, and to H within 2.45, 2.2 and 2.25, and H to O within 1.3.", "film's_making": "The film is modelled by 8 cubic, periodic and stoichiometric cells of 154 atoms, with no surface and no hydrogen of their own. A learned potential cooled each from a melt, at 10 K/ps from 1,900 to 700 K, at no pressure. r²SCAN relaxed the cells to zero pressure, though a cube keeps a shear stress of about 1 GPa, and aged them: it put a vacancy (neutral, and +2) or a proton at each O, or a hydride beside each metal atom, relaxed, undid that and relaxed again, and kept any form that was over 0.04 eV lower with no O–O or metal–metal bond. A wider search can still find lower ones. A sputtered or ALD film isn't made so, and its structure may differ.", "known_errors": "Such a form is almost never the stable one, and many sites have none. Of about 2,100, 99% lay over the mean of the two neighbouring charges in HSE06, and a neutral H atom by 1.7 to 3.2 eV. In eight small radicals in r²SCAN, each element's largest principal values were on average within 3% of those of PySCF with all electrons. In another, whose spin lies in a p orbital of O, r²SCAN's isotropic part there was 50% too large, and HSE06's 4%. At a Zn with spin in its d shell, the core's term that is left out can exceed the isotropic coupling. In six defects' cells in r²SCAN, four k-points moved the largest isotropic coupling by at most 3%, though in three the gap closed, so a larger cell, which wasn't tried, might not hold the electron so. LAK's and HSE06's values are at r²SCAN's structure, and would differ at their own. No second code has repeated a film.", "lab_check": "Against the largest principal values at ten nuclei, of interstitial Zn in ZnSe, H in CaF₂, muonium in MgO and the radicals ZnH, GaO and InO, HSE06's median miss was 5%, with eight within 30%, which passes our bars of 15% and three quarters. r²SCAN's was 5%, and LAK's 6%. But the only Ga and In among them, in GaO and InO, were 46 and 68% too small in HSE06, 30 and 44% in r²SCAN, and 10 and 12% in LAK. We found no measured coupling of a vacancy, or in a film.", "series": "Hyperfine couplings: oxygen vacancies in amorphous In–Ga–Zn oxide (In:Ga:Zn = 1:3:6)", "cell": {"name": "cell 4, site 70", "atoms_with_no_defect": "In7 Ga21 Zn42 O84", "side_Å": 12.47, "film's_density_g/cm³": 5.44}, "charge": "+1", "metals_about_the_vacant_site_in_the_perfect_film": "GaZn2", "electrons": "one more than O²⁻, OH⁻, H⁻ and H₂ need", "spin's_spread": {"r²SCAN": 0.05, "LAK": 0.049, "HSE06": 0.043}, "atom_with_the_most_spin_in_its_sphere": {"r²SCAN": "Ga 22", "LAK": "Ga 22", "HSE06": "Ga 22"}, "nuclei,_which_are_any_H_and_the_atoms_with_the_most_spin_or_contact_density": [{"nucleus": "⁶⁹Ga of atom 22", "neighbours": "O at 1.79, 1.86 and 1.86 Å; nearest metal Zn at 2.55 Å", "from_the_defect_Å": 1.63, "in_the_perfect_film": "O at 1.79, 1.82, 1.90 and 1.91 Å; nearest metal Zn at 3.13 Å", "moved_from_there_Å": 0.99, "spin_in_s,_p_and_d": {"r²SCAN": "0.049 0.094 0.016", "LAK": "0.052 0.095 0.014", "HSE06": "0.057 0.105 0.017"}, "isotropic_coupling_MHz": {"r²SCAN": 895, "LAK": 946, "HSE06": 1026}, "principal_values_MHz": {"r²SCAN": [827, 831, 1029], "LAK": [873, 876, 1090], "HSE06": [952, 955, 1172]}}, {"nucleus": "⁶⁷Zn of atom 61", "neighbours": "O at 1.94, 1.98 and 2.05 Å; nearest metal Ga at 2.55 Å", "from_the_defect_Å": 1.72, "in_the_perfect_film": "O at 1.87, 1.94, 2.05 and 2.11 Å; nearest metal Zn at 2.81 Å", "moved_from_there_Å": 2.42, "spin_in_s,_p_and_d": {"r²SCAN": "0.068 0.070 0.010", "LAK": "0.072 0.075 0.006", "HSE06": "0.074 0.074 0.009"}, "isotropic_coupling_MHz": {"r²SCAN": 302, "LAK": 305, "HSE06": 318}, "principal_values_MHz": {"r²SCAN": [287, 290, 328], "LAK": [290, 293, 332], "HSE06": [303, 305, 345]}}, {"nucleus": "¹⁷O of atom 148", "neighbours_(and_how_many_O_each_metal_has)": "Ga at 1.86 Å (3 O), Zn at 1.95 Å (4 O), Zn at 1.99 Å (4 O), Zn at 2.20 Å (5 O)", "from_the_defect_Å": 2.77, "in_the_perfect_film": "Ga at 1.90 Å (4 O), Zn at 1.99 Å (4 O), Zn at 2.02 Å (4 O), Zn at 2.10 Å (5 O)", "moved_from_there_Å": 0.21, "spin_in_s,_p_and_d": {"r²SCAN": "0.004 0.068 0.000", "LAK": "0.004 0.070 0.000", "HSE06": "0.004 0.065 0.000"}, "isotropic_coupling_MHz": {"r²SCAN": -33.5, "LAK": -37.9, "HSE06": -33.4}, "principal_values_MHz": {"r²SCAN": [-20.0, -20.1, -60.5], "LAK": [-24.8, -25.1, -63.9], "HSE06": [-20.1, -20.4, -59.8]}}, {"nucleus": "¹⁷O of atom 141", "neighbours_(and_how_many_O_each_metal_has)": "Ga at 1.79 Å (3 O), Zn at 1.91 Å (4 O), Zn at 1.94 Å (4 O)", "from_the_defect_Å": 3.23, "in_the_perfect_film": "Ga at 1.79 Å (4 O), Zn at 1.91 Å (4 O), Zn at 1.93 Å (4 O)", "moved_from_there_Å": 0.45, "spin_in_s,_p_and_d": {"r²SCAN": "0.003 0.067 0.000", "LAK": "0.003 0.066 0.000", "HSE06": "0.003 0.062 0.000"}, "isotropic_coupling_MHz": {"r²SCAN": -20.2, "HSE06": -19.3}, "principal_values_MHz": {"r²SCAN": [-6.3, -7.0, -47.2], "LAK": [-10.3, -11.0, -48.4], "HSE06": [-6.5, -7.0, -44.6]}}, {"nucleus": "⁶⁷Zn of atom 30", "neighbours": "O at 1.94, 2.04, 2.06 and 2.16 Å; nearest metal Ga at 3.02 Å", "from_the_defect_Å": 4.23, "in_the_perfect_film": "O at 1.91, 2.00, 2.01 and 2.05 Å; nearest metal Ga at 2.93 Å", "moved_from_there_Å": 0.44, "spin_in_s,_p_and_d": {"r²SCAN": "0.001 0.000 0.003", "LAK": "0.001 0.000 0.002", "HSE06": "0.001 0.000 0.001"}, "isotropic_coupling_MHz": {"r²SCAN": 2.4, "LAK": 2.4, "HSE06": 3.2}, "principal_values_MHz": {"r²SCAN": [1.8, 2.6, 3.0], "LAK": [1.9, 2.5, 2.9], "HSE06": [2.8, 3.1, 3.6]}}, {"nucleus": "⁶⁷Zn of atom 68", "neighbours": "O at 1.88, 1.91, 2.04 and 2.12 Å; nearest metal Zn at 2.80 Å", "from_the_defect_Å": 2.62, "in_the_perfect_film": "O at 1.93, 1.94, 1.98 and 2.02 Å; nearest metal Zn at 2.92 Å", "moved_from_there_Å": 0.7, "spin_in_s,_p_and_d": {"r²SCAN": "-0.001 -0.001 0.001", "LAK": "-0.002 -0.002 0.001", "HSE06": "-0.001 -0.001 0.001"}, "isotropic_coupling_MHz": {"r²SCAN": -6.1, "LAK": -6.5, "HSE06": -5.8}, "principal_values_MHz": {"r²SCAN": [-5.9, -6.0, -6.3], "LAK": [-6.3, -6.5, -6.8], "HSE06": [-5.7, -5.8, -6.0]}}], "ESR_pattern's_standard_deviation_mT": {"whole": {"r²SCAN": 36.0, "LAK": 38.0, "HSE06": 41.2}, "without_the_nucleus_that_adds_most": {"r²SCAN": 0.7, "LAK": 0.7, "HSE06": 0.6}}, "run_times": ["r²SCAN single point with spin, and hyperfine couplings, in VASP (153 atoms): 1,940 s on 16 vCPUs (AMD EPYC).", "LAK single point with spin, and hyperfine couplings, in VASP (153 atoms): 2,148 s on 16 vCPUs (AMD EPYC).", "HSE06 single point with spin, and hyperfine couplings, in VASP (153 atoms): 4,579 s on 32 vCPUs (Intel Xeon)."]}